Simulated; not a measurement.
{"formula": "Ca5Sb3", "space_group": "P6_3/mcm", "property": "Bader charges", "method": {"name": "r²SCAN+rVV10, with Bader's analysis of an all-electron density by linearised augmented plane waves (LAPW), on the structure that was relaxed by PAW", "program": "The DFT code, after a first analysis in the DFT code", "known_error": "LAPW is used since a first analysis by PAW showed a very flat density between the atoms. There a small change of the density can create, remove or multiply the electrons outside the atoms, and the DFT code warns that even a small error or strain can change an atom's charge by over 1 e. We give no figure for LAPW's own error, and these values are for one functional, one volume and one k-mesh, and for its default basis. A larger basis can still change or remove a faint maximum."}, "notes": ["Sites are numbered by element in the order of the structure's list, and are given only where an element's atoms differ by 0.05 e or more.", "A Bader charge is not an oxidation state: in a salt it's usually smaller, and in an alloy it also counts how the atoms share the space.", "Our own script averages the atoms' charges, and gives any maximum of the density on a bond between two like atoms of a non-metal or metalloid to those atoms.", "Electrons between the atoms, as in an electride, count as an atom's unless the density has a maximum there.", "The values leave out spin–orbit coupling.", "The remaining notes are on the crystal's structure and ground state.", "A real form can lie above another if it is made at high pressure or temperature. DFT can also misrank two forms, as r²SCAN puts rutile above anatase, and hcp Co above bcc.", "r²SCAN+rVV10 can give a metal moments that are too large, or that the real one lacks, and can choose the wrong order."], "caution": "The crystal's structure or ground state is in some doubt; see the notes after the results.", "values": {"mean_charges_e": {"Ca": 1.33, "Sb": -2.14}, "charges_of_unlike_sites_e": {"Ca1": 1.36, "Ca2": 1.31}, "mean_basin_volumes_Å3": {"Ca": 16.6, "Sb": 51.9}, "electrons_outside_the_atoms_per_formula_unit": 0.24}, "structure": {"cell": {"a": 9.012, "c": 6.939}, "sites": [["Ca", "4d", "1/3", "2/3", 0], ["Ca", "6g", 0.2519, 0, 0.25], ["Sb", "6g", 0.6114, 0, 0.25]], "relaxed_in": "r²SCAN+rVV10", "starting_structure": "a measured one from the Crystallography Open Database"}, "ground_state": {"method": "r²SCAN+rVV10", "program": "dft", "energy_above_hull_meV_per_atom": 9, "magnetic_order": "ferromagnetic", "kind_of_order_is_decided_in_this_method": false}, "notes_on_the_results": {"notes": ["The density has maxima away from the nuclei, whose 0.24 electrons per formula unit belong to no atom.", "Those maxima are faint: on the way to a nearby nucleus the density falls by at most 0.16%. The charges of a formula unit's atoms add up to the electrons outside the atoms, and so depend on them too.", "No other run in this record confirms LAPW's figures.", "The LAPW run was spin-polarised, and its cell of 16 atoms ended with an absolute magnetisation of 1.94 μB, for the first analysis's 1.94. Its warning lost_moment compares with the moments that it began with.", "The basins leave out 2% of the cell, where the density is under 0.001 electrons per bohr³ or belongs to no atom.", "The remaining notes are on the crystal's structure and ground state.", "The crystal lies 9 meV per atom above another structure of this formula, one from the Materials Project in space group Pnma.", "The magnetic order is undecided, since a rougher run with opposed spins, which are slight within the atomic spheres, ended near or below parallel spins and wasn't followed up.", "The ground state's bands, in r²SCAN+rVV10, touch or overlap only slightly, and that functional can close a real gap."]}, "run_times": {"this_property": ["r²SCAN+rVV10 single point with Bader charges (16 atoms, 252 k-points, spin-polarised): 55 s on 16 vCPUs (AMD EPYC).", "r²SCAN+rVV10 all-electron LAPW single point with Bader charges (16 atoms, 252 k-points, spin-polarised): 7.2 min on 4 vCPUs (Intel Xeon).", "Together these used 44 vCPU-minutes."]}}